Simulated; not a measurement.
{"formula": "NiRh5Zn6", "space_group": "Immm", "property": "Bader charges", "method": {"name": "r²SCAN, with Bader's analysis of the density", "program": "our DFT code", "known_error": "In our tests on over 100 crystals, our DFT code's and VASP's mean charges of an element differed by 0.01 e in the median, and by about 0.3 e at most, in perchlorates, where our DFT code's match a calculation with all the electrons."}, "notes": ["Sites are numbered by element in the order of the structure's list, and are given only where an element's atoms differ by 0.05 e or more.", "A Bader charge is not an oxidation state: in a salt it's usually smaller, and in an alloy it also counts how the atoms share the space.", "Our own script averages the atoms' charges, and gives any maximum of the density on a bond between two like atoms of a non-metal or metalloid to those atoms.", "Electrons between the atoms, as in an electride, count as an atom's unless the density has a maximum there."], "structure": {"cell": {"a": 4.191, "b": 5.944, "c": 12.574}, "sites": [["Ni", "2a", 0, 0, 0], ["Rh", "2d", 0.5, 0, 0.5], ["Rh", "4i", 0, 0, 0.3335], ["Rh", "4j", 0.5, 0, 0.165], ["Zn", "4h", 0, 0.2542, 0.5], ["Zn", "8l", 0, 0.2476, 0.1651]], "relaxed_in": "r²SCAN", "starting_structure": "a calculated one from the Alexandria database"}, "values": {"mean_charges_e": {"Ni": -0.09, "Rh": -0.5, "Zn": 0.43}, "charges_of_unlike_sites_e": {"Rh1": -0.51, "Rh2": -0.47, "Rh3": -0.52}, "mean_basin_volumes_Å3": {"Ni": 12.3, "Rh": 16.2, "Zn": 10.6}}, "ground_state": {"method": "r²SCAN", "program": "our DFT code", "energy_above_hull_meV_per_atom": 0, "magnetic_order": "none"}, "run_times": {"this_property": ["Our DFT code, r²SCAN single point with Bader charges (12 atoms, 540 k-points): 50 s on 4 vCPUs (AMD EPYC)."]}}